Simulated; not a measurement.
{"film": "amorphous In–Ga–Zn oxide (In:Ga:Zn = 3:1:1)", "defect": "one added H", "method": "Plane-wave PAW DFT in VASP 6.6.1, with the potentials In_d, Ga_d_GW, Zn, O and H, at 450 eV, in a periodic amorphous cell of about 72 metal atoms, made self-consistent at the one k-point (¼, ¼, ¼). Each run begins with a rough one in PBEsol, which in a charged cell gives a BRMIX warning, as it starts from neutral atoms. Every run is a single point at a structure that r²SCAN relaxed in our DFT code, in a cell that a learned potential had quenched. A defect's structure is a minimum from a search about one site. It needn't be the lowest there, nor its charge the stable one. The cell has one defect for about 100 O, and a uniform background cancels any charge. Its O are matched to the perfect film's by the least movement, which also names any vacant site, and a distance from the defect is from the nearest of that site and its H. The O K edge is the absorption of X-rays by one O's 1s electron, in the dipole approximation, as the mean of three polarisations. The cell is made self-consistent, without spin, with a whole 1s electron or half of one taken from that O and from the cell, in the meta-GGA r²SCAN or LAK. With that density held, the empty levels are found at four special k-points. A line's energy is its level, plus the cost in total energy of the whole hole in the same functional, plus one constant for each method, which puts crystalline ZnO's highest peak at 537.6 eV, the median of seven published spectra, which span 1.1 eV. Lines are Gaussians, 1 eV wide at half height, and there are no vibrations or excitations of a second electron. Everything is for 528 to 548 eV. The edge is where the cross-section first reaches 0.25 Mb, the mean energy is weighted by it, and a peak is a maximum that stands out by 3% of the highest. An initial-state shift is the depth of r²SCAN's 1s level with no hole, less the mean in the perfect cell. For that, the levels of the half of the atoms that lie furthest from the defect are aligned with the perfect cell's. The O is the hydroxyl's, or at a vacancy the one within 4 Å whose level the vacancy changes most, up or down. It's compared with the O at the same site of the perfect film. A film's spectrum would be the mean over all its O. The initial-state shifts aren't corrected for the charged defect's periodic images or background. In, Ga and Zn count as bonded to O within 2.65, 2.35 and 2.5 Å, and to H within 2.45, 2.2 and 2.25, and H to O within 1.3.", "film's_making": "The film is modelled by 8 cubic, periodic and stoichiometric cells of 168 atoms, with no surface and no hydrogen of their own. A learned potential cooled each from a melt, at 10 K/ps from 1,900 to 700 K, at no pressure. r²SCAN relaxed the cells to zero pressure, though a cube keeps a shear stress of about 1 GPa, and aged them: it put a vacancy (neutral, and +2) or a proton at each O, or a hydride beside each metal atom, relaxed, undid that and relaxed again, and kept any form that was over 0.04 eV lower with no O–O or metal–metal bond. A wider search can still find lower ones. A sputtered or ALD film isn't made so, and its structure may differ.", "known_errors": "At three sites in r²SCAN with a whole hole, a 3×3×3 mesh in place of the four k-points changed the cross-section by 1% on average, and moved the edge and peaks by at most 0.1 eV, though a faint peak can come or go. No larger cell was tried, and no second code has repeated a spectrum.", "lab_check": "Six measured peaks of crystalline β-Ga₂O₃, In₂O₃ and Mg(OH)₂ were compared with our nearest ones. On the scale that we had fixed beforehand, from the highest peaks of ZnO and MgO, r²SCAN's with a whole hole were 1.0 eV off on average, or 30% of the peaks' spacing, which misses our bar of 15%. That matched different peaks of MgO, so after seeing the spectra we set the scale here on ZnO alone. On it the miss is 0.5 eV (15%) with a whole hole in either functional, which is no fresh test. Half a hole does as well on the oxides, but gives no separate first peak in the hydroxide. The heights weren't checked, and we found no measured spectrum of a film like these or of a defect.", "series": "O K edges: added H atoms in amorphous In–Ga–Zn oxide (In:Ga:Zn = 3:1:1)", "cell": {"name": "cell 7, site 151", "atoms_with_no_defect": "In42 Ga14 Zn14 O98", "side_Å": 12.91, "film's_density_g/cm³": 6.27}, "charge": "+1", "hydrogen_is": "a hydroxyl", "atoms_within_4_Å_of_the_defect_or_described_below,_by_their_numbers_in_this_cell,_xyz_in_Å": "H 168: 0.00 0.00 0.00; O 157: 0.32 -0.35 -0.87; O 78: 0.20 -0.50 1.63; In 27: 0.44 -2.26 0.31; In 20: 1.66 1.09 -1.61; O 127: -1.67 -2.00 -0.44; In 11: -1.15 -0.96 -2.25; O 81: 2.44 1.28 0.33; O 106: 0.08 2.66 -1.05; In 16: 1.54 1.12 2.17; In 25: -1.22 -0.06 3.08; O 151: -1.25 1.09 -3.02; O 88: 0.24 2.78 2.06; O 70: 2.22 -2.65 -0.77; O 144: 1.39 0.19 -3.54; O 97: -3.62 0.68 1.03; In 21: -3.47 -1.55 0.61; O 77: -2.31 -1.80 2.50; In 26: -1.93 2.88 -1.76", "about_this_form": ["The film doesn't go back once this defect is undone, so its changes include a lasting rearrangement."], "O": "atom 157", "is": "a hydroxyl's O", "neighbours_(and_how_many_O_each_metal_has)": "In at 2.10 Å (6 O), In at 2.11 Å (5 O), In at 2.25 Å (6 O); H at 0.991 Å", "from_the_defect_Å": 0.99, "in_the_perfect_film": "In at 2.00 Å (5 O), In at 2.02 Å (5 O), In at 2.07 Å (6 O)", "moved_from_there_Å": 0.25, "initial-state_shift_in_r²SCAN_eV": 0.66, "of_which_the_change_from_the_perfect_film_eV": 1.58, "absorption_in_the_perfect_film": {"cross-section_in_Mb_at_every_0.5_eV_from_528_eV": {"r²SCAN, whole hole": "0.00 0.00 0.00 0.01 0.03 0.08 0.17 0.30 0.50 0.71 0.83 0.78 0.64 0.54 0.44 0.39 0.39 0.47 0.57 0.61 0.60 0.63 0.76 0.91 0.89 0.71 0.61 0.59 0.58 0.59 0.59 0.56 0.50 0.39 0.31 0.27 0.23 0.23 0.27 0.26 0.25", "r²SCAN, half a hole": "0.00 0.00 0.01 0.03 0.07 0.13 0.22 0.33 0.49 0.69 0.87 0.88 0.75 0.59 0.48 0.42 0.44 0.53 0.59 0.62 0.63 0.69 0.85 0.99 0.96 0.86 0.81 0.78 0.76 0.74 0.74 0.72 0.60 0.48 0.40 0.32 0.29 0.31 0.30 0.28 0.28", "LAK, whole hole": "0.00 0.00 0.00 0.01 0.03 0.09 0.18 0.32 0.50 0.69 0.78 0.76 0.66 0.52 0.40 0.36 0.38 0.48 0.57 0.59 0.59 0.62 0.74 0.85 0.82 0.68 0.59 0.56 0.57 0.59 0.59 0.56 0.48 0.37 0.30 0.25 0.21 0.23 0.26 0.25 0.24"}, "peaks_in_eV_(and_Mb)": {"r²SCAN, whole hole": "533.1 (0.83), 539.7 (0.93)", "r²SCAN, half a hole": "533.3 (0.90), 539.6 (1.00)", "LAK, whole hole": "533.1 (0.79), 539.7 (0.86), 542.7 (0.60)"}, "edge_eV": {"r²SCAN, whole hole": 531.33, "r²SCAN, half a hole": 531.16, "LAK, whole hole": 531.26}, "mean_energy_eV": {"r²SCAN, whole hole": 538.73, "r²SCAN, half a hole": 538.91, "LAK, whole hole": 538.68}}, "absorption_with_the_defect": {"cross-section_in_Mb_at_every_0.5_eV_from_528_eV": {"r²SCAN, whole hole": "0.00 0.00 0.00 0.00 0.00 0.00 0.00 0.00 0.01 0.04 0.10 0.21 0.39 0.62 0.78 0.86 0.99 1.04 0.90 0.75 0.66 0.73 0.88 0.91 0.84 0.85 0.93 0.94 0.82 0.66 0.61 0.63 0.63 0.55 0.49 0.46 0.40 0.31 0.26 0.24 0.21", "r²SCAN, half a hole": "0.00 0.00 0.00 0.00 0.00 0.00 0.00 0.01 0.04 0.07 0.14 0.23 0.39 0.57 0.66 0.72 0.79 0.71 0.63 0.64 0.68 0.77 0.89 0.93 0.94 1.01 1.09 1.14 1.03 0.87 0.84 0.88 0.91 0.83 0.74 0.66 0.52 0.40 0.34 0.30 0.26", "LAK, whole hole": "0.00 0.00 0.00 0.00 0.00 0.00 0.00 0.00 0.01 0.04 0.10 0.20 0.38 0.61 0.80 0.92 1.03 1.02 0.87 0.69 0.62 0.70 0.84 0.86 0.80 0.78 0.86 0.89 0.83 0.70 0.62 0.62 0.62 0.55 0.49 0.46 0.41 0.32 0.26 0.23 0.21"}, "peaks_in_eV_(and_Mb)": {"r²SCAN, whole hole": "536.4 (1.05), 539.3 (0.91), 541.2 (0.95), 543.7 (0.64)", "r²SCAN, half a hole": "536.0 (0.79), 541.4 (1.15), 543.8 (0.91)", "LAK, whole hole": "536.2 (1.05), 539.3 (0.86), 541.4 (0.90)"}, "edge_eV": {"r²SCAN, whole hole": 533.64, "r²SCAN, half a hole": 533.57, "LAK, whole hole": 533.66}, "mean_energy_eV": {"r²SCAN, whole hole": 539.85, "r²SCAN, half a hole": 540.51, "LAK, whole hole": 539.85}}, "change_from_the_perfect_film_eV": {"edge": {"r²SCAN, whole hole": 2.31, "r²SCAN, half a hole": 2.41, "LAK, whole hole": 2.4}, "mean energy": {"r²SCAN, whole hole": 1.13, "r²SCAN, half a hole": 1.59, "LAK, whole hole": 1.17}}, "run_times": ["r²SCAN ground state, with core levels and field gradients, in VASP, 2 runs (168 to 169 atoms): 625 to 1,635 s each on 16 vCPUs (Intel Xeon).", "r²SCAN single point with a core hole, and its absorption at that density, in VASP, 2 runs (168 to 169 atoms): 2,727 to 3,415 s each on 16 vCPUs (AMD EPYC).", "r²SCAN single point with half a core hole, and its absorption at that density, in VASP, 2 runs (168 to 169 atoms): 2,295 to 2,725 s each on 16 vCPUs (AMD EPYC, Intel Xeon).", "LAK single point with a core hole, and its absorption at that density, in VASP, 2 runs (168 to 169 atoms): 1,485 to 5,545 s each on 16 vCPUs (AMD EPYC).", "LAK ground state, with core levels and field gradients, in VASP, 2 runs (168 to 169 atoms): 808 to 819 s each on 16 vCPUs (AMD EPYC)."]}